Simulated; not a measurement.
{"material": "amorphous Be₀.₅Lu₀.₅O₀.₇₆N₀.₃₃ on Si", "family": "amorphous insulators on silicon, germanium and other cubic channels", "design": {"channel": "Si", "host": "Be", "guest": "Lu", "share": 0.5, "nitrogen": 0.3}, "what": "one cell of amorphous Be₀.₅Lu₀.₅O₀.₇₆N₀.₃₃", "formula": "Be29Lu29N19O44", "method": "Quenched from the melt with the learned potential PET-MAD, which also gave the vibrations, and relaxed with its cell in r²SCAN (our DFT code). The gap with vibrations is from one snapshot, so its difference from the gap at rest is noisy. A gap is at Γ. It passes over one filled level for every 20 anions, and up to as many empty ones that are spread over fewer than ten atoms. The optical permittivity is from r²SCAN in VASP.", "check_against_measurements": {"summary": "This method failed its check, against internal photoemission from one group on 12 channels and photoemission from seven groups on silicon. Between channels, a change in the insulator's conduction edge over the channel's valence edge was 0.68 eV off (root mean square), where 0.5 was allowed and predicting no change gives 0.70. A change of insulator was 0.69 eV off for electrons, against 0.64, and 0.87 for holes, against 0.92. Without silica, both were about twice as far off as predicting no change. Against internal photoemission, the conduction edges of insulators other than silica lay 0.5 eV too low on silicon, on average, and 0.5 eV too high on germanium. Barriers for holes were 0.7 eV too high on average, and Al₂O₃'s and HfO₂'s on silicon 0.9 to 2.3 eV too high. Nine of the alloy channels weren't compared, SiGe among them. The channel's gap, which the barrier for electrons subtracts, is unchecked, as are the density, the permittivity and the bonds.", "properties": {}}, "caveats": ["By our own rule, a cell is partly crystallised if its cations' strongest Bragg peak is over half a perfect crystal's. Glassy ones have 0.15 to 0.4 of it, and some lie between.", "The hybrid's gaps of these glasses can miss those of real films by about 2 eV either way. Silica's is 9.9 eV against a measured 8.9 (Afanas'ev and Stesmans, 2000)."], "quench_ps": 14.1, "partly_crystallised": false, "density_g_cm3": 7.289, "optical_permittivity_zz": 3.98, "gap_ev": {"r2scan": 2.997, "hse06": 3.843, "dielectric_dependent_pbe0": 4.575, "dielectric_dependent_pbe0_with_vibrations": 4.562}, "cations": {"Be": {"anions_around": 3.276, "median_bond_angstrom": 1.629}, "Lu": {"anions_around": 5.897, "median_bond_angstrom": 2.248}}, "largest_force_left_ev_angstrom": 0.034, "structure_from_learned_potential": {"lattice_angstrom": [[11.275, 0.0, 0.0], [0.0, 11.275, 0.0], [0.0, 0.0, 11.275]], "sites_fractional": [["N", 0.7579, 0.6116, 0.2484], ["O", 0.3861, 0.8857, 0.0641], ["N", 0.2167, 0.3106, 0.0398], ["O", 0.9933, 0.1867, 0.3836], ["N", 0.6891, 0.4204, 0.5714], ["O", 0.9054, 0.9931, 0.9654], ["O", 0.4207, 0.7465, 0.882], ["Lu", 0.9267, 0.6821, 0.181], ["Lu", 0.1554, 0.8831, 0.6795], ["Lu", 0.8686, 0.0074, 0.3472], ["O", 0.8742, 0.6521, 0.5625], ["N", 0.927, 0.3967, 0.9592], ["O", 0.0372, 0.5102, 0.1795], ["N", 0.2298, 0.202, 0.252], ["Be", 0.4621, 0.8648, 0.9498], ["N", 0.4383, 0.3447, 0.9121], ["Be", 0.5429, 0.6835, 0.4394], ["Be", 0.146, 0.4194, 0.52], ["Lu", 0.057, 0.6467, 0.5324], ["Lu", 0.9433, 0.0454, 0.7783], ["O", 0.3339, 0.8642, 0.5976], ["Lu", 0.805, 0.7086, 0.7251], ["Lu", 0.6006, 0.5106, 0.2079], ["Be", 0.0767, 0.1448, 0.2779], ["Lu", 0.8999, 0.2086, 0.0044], ["Lu", 0.7691, 0.9082, 0.0754], ["Be", 0.508, 0.3534, 0.7898], ["Lu", 0.9946, 0.8085, 0.9187], ["O", 0.0934, 0.4853, 0.6375], ["Be", 0.3471, 0.5612, 0.1285], ["Be", 0.6695, 0.8259, 0.5378], ["Be", 0.3198, 0.3956, 0.9741], ["Lu", 0.4925, 0.8333, 0.7123], ["O", 0.3079, 0.9239, 0.307], ["Lu", 0.0984, 0.4706, 0.0091], ["Lu", 0.7997, 0.534, 0.962], ["Be", 0.3893, 0.5308, 0.5285], ["O", 0.6133, 0.8522, 0.2005], ["O", 0.5683, 0.4882, 0.7646], ["N", 0.9451, 0.8518, 0.7298], ["Lu", 0.1805, 0.5604, 0.3078], ["N", 0.3422, 0.4452, 0.2245], ["Be", 0.6186, 0.9879, 0.2401], ["N", 0.3019, 0.5396, 0.9794], ["O", 0.8062, 0.5201, 0.7714], ["Be", 0.5707, 0.4196, 0.4734], ["Lu", 0.9615, 0.3628, 0.2859], ["O", 0.717, 0.1844, 0.9345], ["N", 0.8326, 0.7263, 0.9849], ["Lu", 0.1337, 0.8456, 0.3394], ["Be", 0.1535, 0.1982, 0.1145], ["O", 0.0782, 0.8274, 0.1024], ["Be", 0.8206, 0.1678, 0.5895], ["Be", 0.4685, 0.2046, 0.5875], ["N", 0.7382, 0.0635, 0.2156], ["O", 0.15, 0.2774, 0.5321], ["O", 0.4437, 0.7732, 0.4248], ["Lu", 0.4282, 0.7858, 0.2244], ["Lu", 0.4341, 0.9737, 0.4649], ["O", 0.1611, 0.7015, 0.6797], ["O", 0.5524, 0.9333, 0.8721], ["Be", 0.2719, 0.3269, 0.176], ["Be", 0.3298, 0.7591, 0.5042], ["O", 0.8028, 0.8964, 0.5286], ["O", 0.0478, 0.0032, 0.2572], ["N", 0.2694, 0.1419, 0.8667], ["Lu", 0.6249, 0.0934, 0.7967], ["Be", 0.8108, 0.3524, 0.5182], ["Be", 0.2095, 0.0285, 0.9288], ["Lu", 0.3082, 0.2662, 0.4173], ["O", 0.2684, 0.6799, 0.1802], ["O", 0.512, 0.0554, 0.3021], ["O", 0.802, 0.3758, 0.3815], ["O", 0.7581, 0.1171, 0.4774], ["Lu", 0.2242, 0.5543, 0.7619], ["O", 0.6653, 0.7464, 0.4161], ["O", 0.0431, 0.8631, 0.5076], ["Be", 0.9277, 0.8671, 0.5842], ["O", 0.4511, 0.1459, 0.0402], ["Lu", 0.6471, 0.2006, 0.3377], ["O", 0.0214, 0.1991, 0.8602], ["O", 0.0552, 0.4594, 0.4168], ["Lu", 0.2198, 0.1867, 0.6903], ["Lu", 0.5845, 0.2769, 0.0334], ["O", 0.3977, 0.593, 0.6488], ["O", 0.3545, 0.1324, 0.5576], ["Lu", 0.7592, 0.5731, 0.4411], ["N", 0.5411, 0.2414, 0.7058], ["Be", 0.7195, 0.0068, 0.5685], ["O", 0.0997, 0.6423, 0.9119], ["N", 0.5856, 0.9527, 0.587], ["Be", 0.6958, 0.4747, 0.7039], ["N", 0.5158, 0.5399, 0.4161], ["Be", 0.7169, 0.7612, 0.2778], ["Lu", 0.9745, 0.3772, 0.7595], ["O", 0.0916, 0.0623, 0.6624], ["N", 0.906, 0.2773, 0.5983], ["O", 0.1704, 0.0535, 0.0655], ["N", 0.6233, 0.7049, 0.6495], ["O", 0.4794, 0.6278, 0.1213], ["O", 0.0314, 0.6896, 0.3345], ["O", 0.1761, 0.9018, 0.8771], ["Be", 0.534, 0.5946, 0.6758], ["Be", 0.1727, 0.2523, 0.9055], ["Be", 0.3755, 0.2052, 0.9385], ["Be", 0.6069, 0.3057, 0.5978], ["O", 0.6358, 0.4714, 0.021], ["Be", 0.0841, 0.9627, 0.1272], ["O", 0.166, 0.3665, 0.8146], ["N", 0.5176, 0.2852, 0.4755], ["Lu", 0.488, 0.5632, 0.9358], ["O", 0.8381, 0.8417, 0.2436], ["O", 0.6088, 0.3249, 0.21], ["Lu", 0.3475, 0.0576, 0.1693], ["Lu", 0.2475, 0.7446, 0.997], ["Be", 0.0166, 0.2364, 0.5107], ["O", 0.7801, 0.079, 0.6892], ["N", 0.2916, 0.4568, 0.4624], ["Be", 0.3914, 0.4776, 0.3546], ["O", 0.0156, 0.2176, 0.1588], ["O", 0.2274, 0.7028, 0.44]]}, "structure_after_r2scan": {"lattice_angstrom": [[11.314, -0.248, 0.132], [-0.248, 11.289, -0.135], [0.132, -0.135, 11.255]], "sites_fractional": [["N", 0.7544, 0.6111, 0.2468], ["O", 0.3878, 0.8888, 0.0653], ["N", 0.2135, 0.3101, 0.0404], ["O", 0.9941, 0.1845, 0.3858], ["N", 0.6915, 0.4241, 0.5661], ["O", 0.9112, 0.9914, 0.9688], ["O", 0.4183, 0.744, 0.8833], ["Lu", 0.9294, 0.6776, 0.1839], ["Lu", 0.157, 0.8878, 0.6784], ["Lu", 0.8708, 0.0095, 0.3491], ["O", 0.873, 0.6603, 0.5652], ["N", 0.9201, 0.3921, 0.9679], ["O", 0.0381, 0.5062, 0.1833], ["N", 0.2293, 0.2046, 0.2523], ["Be", 0.4563, 0.8674, 0.9456], ["N", 0.4337, 0.3488, 0.9086], ["Be", 0.5441, 0.6851, 0.4331], ["Be", 0.1484, 0.4206, 0.523], ["Lu", 0.0556, 0.644, 0.5372], ["Lu", 0.9375, 0.0417, 0.7786], ["O", 0.3336, 0.8666, 0.5923], ["Lu", 0.8028, 0.7059, 0.7355], ["Lu", 0.594, 0.5099, 0.2049], ["Be", 0.0802, 0.1438, 0.2799], ["Lu", 0.8921, 0.1996, 0.0129], ["Lu", 0.7778, 0.8997, 0.0785], ["Be", 0.5062, 0.3561, 0.7866], ["Lu", 0.0003, 0.805, 0.9156], ["O", 0.0916, 0.4856, 0.6423], ["Be", 0.347, 0.565, 0.1291], ["Be", 0.6733, 0.8245, 0.5434], ["Be", 0.3151, 0.3979, 0.9712], ["Lu", 0.4857, 0.8266, 0.7077], ["O", 0.3101, 0.9247, 0.3126], ["Lu", 0.0964, 0.4662, 0.0115], ["Lu", 0.7987, 0.5293, 0.9633], ["Be", 0.3933, 0.5339, 0.5325], ["O", 0.6199, 0.8511, 0.2032], ["O", 0.5704, 0.4909, 0.7612], ["N", 0.943, 0.8499, 0.7325], ["Lu", 0.1821, 0.5591, 0.3092], ["N", 0.3433, 0.4509, 0.2258], ["Be", 0.6265, 0.9889, 0.2369], ["N", 0.2985, 0.5411, 0.9822], ["O", 0.8083, 0.5136, 0.7723], ["Be", 0.5713, 0.4199, 0.4719], ["Lu", 0.9652, 0.3563, 0.2878], ["O", 0.7128, 0.1786, 0.9311], ["N", 0.8335, 0.7235, 0.9802], ["Lu", 0.1324, 0.8436, 0.3401], ["Be", 0.1548, 0.1944, 0.1139], ["O", 0.0784, 0.8244, 0.1058], ["Be", 0.8191, 0.1711, 0.588], ["Be", 0.4656, 0.2083, 0.5858], ["N", 0.7499, 0.0651, 0.2129], ["O", 0.149, 0.2787, 0.5337], ["O", 0.4463, 0.7718, 0.4201], ["Lu", 0.4314, 0.7915, 0.2222], ["Lu", 0.4407, 0.9787, 0.466], ["O", 0.1612, 0.7051, 0.6839], ["O", 0.5392, 0.9382, 0.8619], ["Be", 0.2725, 0.3293, 0.1757], ["Be", 0.3282, 0.7646, 0.4949], ["O", 0.8083, 0.9012, 0.5271], ["O", 0.0528, 0.0012, 0.2623], ["N", 0.2613, 0.1424, 0.8637], ["Lu", 0.6192, 0.093, 0.7864], ["Be", 0.8115, 0.355, 0.5151], ["Be", 0.2101, 0.0266, 0.9293], ["Lu", 0.3076, 0.2669, 0.4193], ["O", 0.2693, 0.6822, 0.1825], ["O", 0.5186, 0.0528, 0.2964], ["O", 0.8009, 0.3658, 0.3761], ["O", 0.7555, 0.1184, 0.4763], ["Lu", 0.2216, 0.5594, 0.7638], ["O", 0.6683, 0.7482, 0.4169], ["O", 0.0471, 0.8576, 0.5123], ["Be", 0.926, 0.8579, 0.5831], ["O", 0.4398, 0.1528, 0.0365], ["Lu", 0.6573, 0.2064, 0.3306], ["O", 0.0162, 0.1993, 0.8645], ["O", 0.0578, 0.4563, 0.4211], ["Lu", 0.2159, 0.1918, 0.6911], ["Lu", 0.5819, 0.2788, 0.024], ["O", 0.4033, 0.5977, 0.6542], ["O", 0.3516, 0.1333, 0.557], ["Lu", 0.7569, 0.5794, 0.4418], ["N", 0.5422, 0.2442, 0.7024], ["Be", 0.7224, 0.0074, 0.5666], ["O", 0.0986, 0.6372, 0.914], ["N", 0.5877, 0.9505, 0.5875], ["Be", 0.6979, 0.4716, 0.7021], ["N", 0.5182, 0.5395, 0.4197], ["Be", 0.7202, 0.7605, 0.2789], ["Lu", 0.9725, 0.3731, 0.7632], ["O", 0.0874, 0.0628, 0.6635], ["N", 0.9038, 0.2846, 0.596], ["O", 0.1747, 0.0502, 0.0673], ["N", 0.6292, 0.7096, 0.6506], ["O", 0.4807, 0.6314, 0.1211], ["O", 0.0275, 0.6835, 0.338], ["O", 0.1814, 0.8979, 0.8776], ["Be", 0.5405, 0.5965, 0.6769], ["Be", 0.1637, 0.2499, 0.9055], ["Be", 0.3659, 0.2108, 0.9371], ["Be", 0.6085, 0.3066, 0.5914], ["O", 0.629, 0.4731, 0.0165], ["Be", 0.0863, 0.9605, 0.1311], ["O", 0.1649, 0.3649, 0.8141], ["N", 0.519, 0.284, 0.4721], ["Lu", 0.4847, 0.5644, 0.9343], ["O", 0.8435, 0.8389, 0.2456], ["O", 0.6099, 0.323, 0.2023], ["Lu", 0.3488, 0.0586, 0.1718], ["Lu", 0.2468, 0.7417, 0.0011], ["Be", 0.0155, 0.2411, 0.5108], ["O", 0.7813, 0.0813, 0.6868], ["N", 0.293, 0.4587, 0.4669], ["Be", 0.3903, 0.4804, 0.3577], ["O", 0.0174, 0.2101, 0.1601], ["O", 0.2241, 0.7025, 0.4389]]}, "run_times": ["r²SCAN and HSE06 on the channel's crystal in our DFT code (8 atoms): 26 s on 16 vCPUs (Intel Xeon).", "melt, quench and vibrations of the glass with PET-MAD, 6 runs (121 atoms): 2,492 to 4,053 s each on 4 vCPUs (AMD EPYC).", "r²SCAN relaxation of the glass in our DFT code, 6 runs (121 atoms): 238 to 1,007 s each on 16 vCPUs (AMD EPYC, Intel Xeon).", "levels of the glass in our DFT code, once with HSE06 and twice with dielectric-dependent PBE0, 6 runs (121 atoms): 530 to 794 s each on 16 vCPUs (AMD EPYC, Intel Xeon).", "melt and quench of the insulator on the channel with PET-MAD, 10 runs (240 atoms): 681 to 1,576 s each on 16 vCPUs (AMD EPYC, Intel Xeon).", "r²SCAN relaxation of the stack in our DFT code, 10 runs (240 atoms): 135 to 484 s each on 16 vCPUs (AMD EPYC, Intel Xeon)."]}